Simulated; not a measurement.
{"subject": "A step of wet etching: the B–O bond of B(OH)₂–OSi(OH)₃, attacked in water by HO₂⁻, keeping its O–O bond, with 3 further water molecules", "context": "The cluster is a free molecule that stands for one site of borosilicate glass, with no lattice to hold it. The etchant is met in the SC-1 clean. Clusters and etchants are crossed systematically, so this needn't be a workable etch, and one step's rate isn't a film's etch rate.", "cluster_smiles": "O[Si](O)(O)[O:2][B:1](O)O", "etchant_smiles": "[O-:3]O", "numbered_atoms": "1 is the centre, 2 leaves it, and 3 or an atom like it attacks. Protons on N, O, S and halogens are free to move, so the names are of the starting forms.", "total_charge": -1, "method": {"search": "A learned potential (OrbMol-v2), with a correction for the solvent that we fitted to DFT, searched at random for the complexes, intermediates and saddles, with protons passing directly or by way of the other molecules. It kept only paths on which the named etchant breaks the named bond, though a water may bind the centre too, and which leave the cluster's other bonds whole. So an attack by another of the molecules, on another bond or on a capping group may be faster. Most of that search ran on a quicker network that we taught to copy the potential, which then refined the lowest. All structures are closed shells, so no path by way of radicals, or of the solid's own electrons and holes, was searched.", "structures_and_vibrations": "B3LYP-D4 in PySCF, in a C-PCM continuum of water with SMD's radii (but at least 2 Å for metals), then converged the lowest candidates, followed each saddle downhill to both its ends by relaxations in short steps, and gave the vibrations, by differences of its forces. Its basis is def2-SVP on H to F, and def2-TZVP on heavier atoms without the main groups' f functions, with diffuse functions on N, chalcogens and halogens. Every structure, vibration and energy here is from DFT or beyond. ", "energies": "Final energies are single points by PySCF, in the def2-TZVPD basis with density fitting, in SMD's continuum of water at 25 °C, with SMD18's radii for Br and I and at least 2 Å for each metal. Elements past Kr have def2's scalar-relativistic core potentials, and there is no other relativity, no spin–orbit coupling and no counterpoise correction. The second continuum is C-PCM, with 1.2 times the van der Waals radii (1.32 Å for H, and at least 2.4 Å for metals) and no surface tensions. The values in a vacuum are on the same structures. There most ions with two or more negative charges don't bind their last electrons, which only the basis holds in. CCSD(T) is a composite estimate of its basis limit in a vacuum, with ωB97M-V's solvation energy added: Hartree–Fock in quadruple zeta, MP2's correlation extrapolated from triple and quadruple zeta (both by PySCF), and Psi4's DLPNO-CCSD(T) less its local MP2 in triple zeta, with its normal cut-offs, but for a tight one on pairs and looser ones on triples. The bases are jun-cc-pV(n+d)Z for H, B to F and Al to Cl, cc-pwCVnZ for the d block, and aug-cc-pwCVnZ less its highest diffuse shell for the heavier p block, with core potentials from Cu on. The d block's outer cores and the heavier p block's d shells are correlated, and other cores are frozen. On 14 small reactions of ours, the local approximation was 0.014 eV (0.6% of their mean size) from canonical CCSD(T) on average, and at most 0.04 eV (3%), and bound every complex a little too weakly.", "charges_and_bond_orders": "Charges, Wiberg's bond orders (both in intrinsic atomic orbitals) and frontier levels are ωB97M-V's in SMD. Atoms are numbered by their lines in that point's own structure, and angles are in degrees.", "free_energies": "A free energy adds to each method's energy the zero-point and thermal terms of a rigid rotor and harmonic oscillator, with Grimme's free-rotor entropy for soft modes, at 1 mol/L. Each state is the lowest arrangement that was found for it, with no symmetry number or entropy of conformers, so values are for one bond. Changes of conformer and of hydrogen bonds, the moves of protons away from an intermediate's centre or within the reactants' and products' complexes, and a metal's uptake of water are all taken to be fast.", "barriers_and_rates": "The barrier is the largest rise in free energy along the path, from the separate reactants, their complex, or any intermediate that is reached before that rise's top. B3LYP-D4, with estimated thermal terms, judges which minima off the path are so reached. But where such a minimum seemed deep enough to raise the barrier, and its way in lay within about 30 kJ/mol of that top, ωB97M-V at 25 °C settles it for all methods. Every method's barrier is along the path that is lowest by ωB97M-V, which needn't be its own lowest. Rates are Eyring's, with no tunnelling or recrossing. The continuum is that of pure water at 25 °C at every temperature, which is a rough stand-in for a hot or concentrated bath, and its own entropy is counted in the energy. Bringing molecules together costs a gas's entropy here, so a barrier from the separate reactants probably grows too fast with temperature, by roughly 15 kJ/mol in 100 K, and these rates give no reliable activation energy."}, "known_errors": "These calculations missed their check against measurements, in every method. On 31 measured rates of molecules in water, ωB97M-V's barriers are 13 kJ/mol (17%) off on average, which is over a hundredfold in rate. It orders 49 of 53 clearly different pairs of molecules' rates rightly, but its differences are about as far off as the measured ones are large. Against 19 etch rates of Si, Ge and their compounds, each taken as one site's barrier, it's 27 kJ/mol (30%) off, and orders only 16 of 21 clear pairs rightly, so it doesn't predict selectivities. Its 22 activation energies are 30 kJ/mol (51%) too low on average. No molecule tested an oxidation, fluoride's attack on Si, or any bond of Si or Ge but Si–O, and nothing tested HfO₂, ZrO₂, a low-k film or any III–V compound but AlN. For four reactions of fluoroborates, ωB97M-V's barriers are 16 kJ/mol (17%) off on average. In our own tests, three new searches in place of the one, with an earlier and less thorough way of following them up, moved 102 barriers by 4 kJ/mol (6%) on average, 13 of them by over 10, and by at most 26. Converging and vibrating the structures again in a triple-zeta basis on every atom moved 21 smaller cases' barriers by 1.2 kJ/mol (1.4%) on average, and by at most 4. The forces leave out the grid's response. Adding it, on a finer grid, moved 34 structures' free energies by 0.3 kJ/mol on average (0.4% of a typical barrier), and by at most 3.", "separate_reactants": {"about": "The zero of every level is the cluster alone at 1 mol/L, and the etchant together with its waters at 1 mol/L, each in the continuum. The etchant's waters are arranged as in a further search, for forms with fewer hydrogen bonds, whose softer vibrations lower the free energy. ", "cluster": {"centre": "B2", "centre's_charge": 0.99, "centre's_neighbours": [{"atoms": "B2–O4", "group": "O(Si), which leaves", "length_ang": 1.375, "bond_order": 0.94, "charge": -0.89, "hydrogen_bonds_accepted": 0}, {"atoms": "B2–O1", "group": "OH", "length_ang": 1.367, "bond_order": 1.01, "charge": -0.75, "hydrogen_bonds_accepted": 0, "angle_from_the_leaving_atom": 121}, {"atoms": "B2–O3", "group": "OH", "length_ang": 1.369, "bond_order": 1.0, "charge": -0.75, "hydrogen_bonds_accepted": 0, "angle_from_the_leaving_atom": 119}], "highest_filled_eV": -11.565, "lowest_empty_eV": 0.49}, "etchant_with_its_waters": {"molecules": "HO₂⁻ + 3 H₂O", "highest_filled_eV": -8.871, "imaginary_modes_counted_as_real_per_cm": ["54i"]}}, "mechanism": "associative: the centre takes a new group, and the bond breaks afterwards", "lowest_path_found": [{"point": "the reactants' complex", "molecules": "BSiH₄O₆⁻ + H₂O₂ + 3 H₂O", "free_energy_at_25_C_kJ_per_mol": {"ωB97M-V": 0.4, "PBE0-D3(BJ)": -7.3, "r²SCAN-D4": -8.2, "LC-ωPBE-D3(BJ)": 3.6, "ωB97M-V in C-PCM": -9.5}, "energy_without_thermal_terms_by_ωB97M-V_kJ_per_mol": -81.6, "centre": "B6", "centre's_charge": 0.97, "centre's_neighbours": [{"atoms": "B6–O5", "group": "O(Si), which leaves", "length_ang": 1.367, "bond_order": 0.97, "charge": -0.88, "hydrogen_bonds_accepted": 0}, {"atoms": "B6–O7", "group": "OH", "length_ang": 1.364, "bond_order": 1.03, "charge": -0.77, "hydrogen_bonds_accepted": 0, "angle_from_the_leaving_atom": 126}, {"atoms": "B6–O8", "group": "OH", "length_ang": 1.381, "bond_order": 0.98, "charge": -0.76, "hydrogen_bonds_accepted": 0, "angle_from_the_leaving_atom": 119}]}, {"point": "saddle 1", "what": "Between the two ends of its descents, B6–O9 forms.", "unstable_mode_per_cm": "158i", "that_mode_mostly_changes": ["B6–O9"], "free_energy_at_25_C_kJ_per_mol": {"ωB97M-V": 20.9, "PBE0-D3(BJ)": 19.4, "r²SCAN-D4": 9.7, "LC-ωPBE-D3(BJ)": 27.8, "ωB97M-V in C-PCM": 10.0}, "energy_without_thermal_terms_by_ωB97M-V_kJ_per_mol": -62.6, "centre": "B6", "centre's_charge": 0.9, "centre's_neighbours": [{"atoms": "B6–O5", "group": "O(Si), which leaves", "length_ang": 1.391, "bond_order": 0.91, "charge": -0.89, "hydrogen_bonds_accepted": 0}, {"atoms": "B6–O7", "group": "OH", "length_ang": 1.382, "bond_order": 0.97, "charge": -0.76, "hydrogen_bonds_accepted": 1, "angle_from_the_leaving_atom": 120}, {"atoms": "B6–O8", "group": "OH", "length_ang": 1.388, "bond_order": 0.96, "charge": -0.75, "hydrogen_bonds_accepted": 0, "angle_from_the_leaving_atom": 122}, {"atoms": "B6–O9", "group": "O(O)", "length_ang": 2.247, "bond_order": 0.18, "charge": -0.51, "hydrogen_bonds_accepted": 2, "angle_from_the_leaving_atom": 95}]}, {"point": "intermediate 1", "what": "an adduct", "molecules": "BSiH₆O₈⁻ + 3 H₂O", "free_energy_at_25_C_kJ_per_mol": {"ωB97M-V": -23.1, "PBE0-D3(BJ)": -22.0, "r²SCAN-D4": -28.0, "LC-ωPBE-D3(BJ)": -18.3, "ωB97M-V in C-PCM": -30.4}, "energy_without_thermal_terms_by_ωB97M-V_kJ_per_mol": -114.9, "centre": "B6", "centre's_charge": 0.88, "centre's_neighbours": [{"atoms": "B6–O5", "group": "O(Si), which leaves", "length_ang": 1.466, "bond_order": 0.77, "charge": -0.92, "hydrogen_bonds_accepted": 0}, {"atoms": "B6–O7", "group": "OH", "length_ang": 1.453, "bond_order": 0.83, "charge": -0.82, "hydrogen_bonds_accepted": 0, "angle_from_the_leaving_atom": 111}, {"atoms": "B6–O8", "group": "OH", "length_ang": 1.463, "bond_order": 0.78, "charge": -0.76, "hydrogen_bonds_accepted": 1, "angle_from_the_leaving_atom": 110}, {"atoms": "B6–O9", "group": "O(O)", "length_ang": 1.523, "bond_order": 0.66, "charge": -0.45, "hydrogen_bonds_accepted": 1, "angle_from_the_leaving_atom": 110}]}, {"point": "saddle 2", "what": "Between the two ends of its descents, B6–O5 breaks.", "unstable_mode_per_cm": "204i", "that_mode_mostly_changes": ["O5–B6"], "free_energy_at_25_C_kJ_per_mol": {"ωB97M-V": 26.5, "PBE0-D3(BJ)": 27.6, "r²SCAN-D4": 18.7, "LC-ωPBE-D3(BJ)": 34.1, "ωB97M-V in C-PCM": 17.9}, "energy_without_thermal_terms_by_ωB97M-V_kJ_per_mol": -57.0, "centre": "B6", "centre's_charge": 0.9, "centre's_neighbours": [{"atoms": "B6–O5", "group": "O(Si), which leaves", "length_ang": 2.101, "bond_order": 0.24, "charge": -1.0, "hydrogen_bonds_accepted": 2}, {"atoms": "B6–O7", "group": "OH", "length_ang": 1.376, "bond_order": 0.99, "charge": -0.77, "hydrogen_bonds_accepted": 0, "angle_from_the_leaving_atom": 101}, {"atoms": "B6–O8", "group": "OH", "length_ang": 1.394, "bond_order": 0.93, "charge": -0.74, "hydrogen_bonds_accepted": 1, "angle_from_the_leaving_atom": 100}, {"atoms": "B6–O9", "group": "O(O)", "length_ang": 1.424, "bond_order": 0.84, "charge": -0.43, "hydrogen_bonds_accepted": 0, "angle_from_the_leaving_atom": 97}]}, {"point": "the products' complex", "molecules": "SiH₃O₄⁻ + BH₃O₄ + 3 H₂O", "free_energy_at_25_C_kJ_per_mol": {"ωB97M-V": 10.8, "PBE0-D3(BJ)": 5.1, "r²SCAN-D4": -0.9, "LC-ωPBE-D3(BJ)": 16.5, "ωB97M-V in C-PCM": 2.3}, "energy_without_thermal_terms_by_ωB97M-V_kJ_per_mol": -71.7, "centre": "B6", "centre's_charge": 0.95, "centre's_neighbours": [{"atoms": "B6–O5", "group": "O(Si), which leaves", "length_ang": 3.39, "bond_order": 0, "charge": -1.06, "hydrogen_bonds_accepted": 2}, {"atoms": "B6–O7", "group": "OH", "length_ang": 1.355, "bond_order": 1.05, "charge": -0.76, "hydrogen_bonds_accepted": 0}, {"atoms": "B6–O8", "group": "OH", "length_ang": 1.371, "bond_order": 0.99, "charge": -0.73, "hydrogen_bonds_accepted": 1}, {"atoms": "B6–O9", "group": "O(O)", "length_ang": 1.393, "bond_order": 0.91, "charge": -0.44, "hydrogen_bonds_accepted": 0}]}], "barrier": {"at_25_C_kJ_per_mol": {"ωB97M-V": 49.6, "PBE0-D3(BJ)": 49.6, "r²SCAN-D4": 46.7, "LC-ωPBE-D3(BJ)": 52.4, "ωB97M-V in C-PCM": 48.3}, "range_over_the_methods_kJ_per_mol": 5.7, "that_range_as_percent_of_ωB97M-V's_barrier": 11, "by_ωB97M-V_it_runs": "from intermediate 1 to saddle 2", "its_parts_by_ωB97M-V_kJ_per_mol": {"energy_in_a_vacuum": 41.8, "the_continuum": 16.0, "zero_point_energy": -5.5, "thermal_enthalpy": 1.4, "minus_T_times_entropy": -4.1}, "the_same_rise_by_the_structures'_B3LYP-D4_kJ_per_mol": 50.0}, "rates": [{"celsius": 25, "barrier_by_ωB97M-V_kJ_per_mol": 49.6, "log10_of_the_rate_per_second_with_1_mol_per_L_of_etchant": {"ωB97M-V": 4.1, "PBE0-D3(BJ)": 4.1, "r²SCAN-D4": 4.6, "LC-ωPBE-D3(BJ)": 3.6, "ωB97M-V in C-PCM": 4.3}, "log10_of_the_dilute_rate_constant_from_the_separate_reactants_by_ωB97M-V_L_per_mol_s": 8.2}, {"celsius": 80, "barrier_by_ωB97M-V_kJ_per_mol": 49.3, "log10_of_the_rate_per_second_with_1_mol_per_L_of_etchant": {"ωB97M-V": 5.6, "PBE0-D3(BJ)": 5.6, "r²SCAN-D4": 6.0, "LC-ωPBE-D3(BJ)": 5.2, "ωB97M-V in C-PCM": 5.8}}], "net_reaction": {"about": "That bond's reaction with the neutral reagent, between separate molecules in the continuum with no explicit water, each at 1 mol/L but for water, which is pure. Against eight measured equilibria, ωB97M-V's net reactions are 28 kJ/mol (109%) too favourable for the four in which HF replaces a borate's OH, and 6 (47%) off on average for the rest.", "smiles": "OB(O)O[Si](O)(O)O + OO >> OOB(O)O + O[Si](O)(O)O", "free_energy_at_25_C_kJ_per_mol": {"ωB97M-V": 6.3, "PBE0-D3(BJ)": 5.6, "r²SCAN-D4": 2.5, "LC-ωPBE-D3(BJ)": 7.6, "CCSD(T)": 6.0, "ωB97M-V in C-PCM": 6.3}, "energy_without_thermal_terms_by_ωB97M-V_kJ_per_mol": 10.9}, "other_saddles_or_held_points": {"about": "These are the structures' own B3LYP-D4 energies, with no thermal terms, above the reactants' complex. None is on the paths above.", "list": [{"between": ["intermediate 1", "an adduct"], "is_a_saddle": true, "energy_kJ_per_mol": 33.3, "changing_bonds_ang": ["O–H 1.40", "O–H 1.16", "O–H 1.08", "O–H 1.27"]}, {"between": ["the products' complex", "an adduct"], "is_a_saddle": true, "energy_kJ_per_mol": 49.3, "changing_bonds_ang": ["O–B 1.87"]}, {"between": ["intermediate 1", "an adduct"], "is_a_saddle": true, "energy_kJ_per_mol": 55.8, "changing_bonds_ang": ["O–H 1.32", "O–H 1.13", "O–H 1.04", "O–H 1.51", "O–H 1.02"]}, {"between": ["an adduct", "an adduct"], "is_a_saddle": true, "energy_kJ_per_mol": 62.1, "changing_bonds_ang": ["O–H 1.53", "O–H 1.53", "O–H 1.03", "O–H 1.20", "O–H 1.22", "O–H 1.03"]}]}, "starts_in_the_search": 9598, "series": ["B–OSi(OH)₃, with OH or F on the centre, in which what changes is the number of F groups on the centre", "B(OH)₂ bound to a bridge, in which what changes is the group that leaves", "B(OH)₂–OSi(OH)₃ with each etchant"], "structures_ang": {"the separate cluster": ["O 2.422 1.452 0.560", "B 1.533 0.458 0.258", "O 1.956 -0.838 0.142", "O 0.203 0.745 0.060", "Si -1.135 -0.137 -0.262", "O -1.400 -1.011 1.094", "O -0.992 -1.056 -1.603", "O -2.360 0.864 -0.652", "H 2.009 2.328 0.617", "H 2.907 -0.954 0.293", "H -2.158 -1.614 1.121", "H -0.351 -1.783 -1.606", "H -2.633 1.546 -0.021"], "the reactants' complex": ["O -0.849 -0.443 -0.240", "Si 0.667 -0.495 0.206", "O 1.457 -1.895 -0.139", "O 1.487 0.769 -0.522", "O 0.917 -0.351 1.830", "B 0.484 0.268 2.969", "O -0.457 1.254 3.029", "O 1.022 -0.110 4.183", "O -1.620 2.416 0.884", "O -2.408 1.540 0.048", "O 0.874 -2.875 -2.626", "O -1.589 -1.734 -2.403", "O 0.294 3.198 -0.801", "H -2.287 -2.353 -2.145", "H 1.305 -2.279 -1.039", "H 2.442 0.826 -0.370", "H -0.839 1.579 2.177", "H 1.676 -0.818 4.088", "H -1.786 0.724 -0.063", "H -0.945 2.793 0.247", "H 0.813 -3.843 -2.634", "H -0.066 -2.554 -2.633", "H -1.346 -1.239 -1.558", "H 0.774 2.333 -0.775", "H -0.022 3.288 -1.713"], "saddle 1": ["O 0.814 2.131 0.781", "Si 0.765 1.729 -0.801", "O 0.568 3.085 -1.700", "O 2.158 1.105 -1.368", "O -0.484 0.702 -1.018", "B -0.720 -0.644 -1.279", "O -1.926 -1.215 -0.919", "O -0.017 -1.329 -2.261", "O 0.379 -1.402 0.528", "O -0.219 -2.710 0.743", "O 2.796 -1.282 -0.351", "O -0.505 0.269 2.201", "O -3.035 0.137 1.195", "H 0.345 1.514 1.407", "H -0.141 3.696 -1.450", "H 2.474 0.237 -0.987", "H -2.389 -0.694 -0.218", "H 0.796 -0.878 -2.526", "H -1.050 -2.614 0.233", "H 3.400 -1.243 0.405", "H 1.872 -1.447 0.044", "H -0.255 0.054 3.111", "H -0.133 -0.487 1.592", "H -3.320 1.036 0.971", "H -2.170 0.252 1.665"], "intermediate 1": ["O -0.529 -1.741 -1.141", "Si 0.786 -1.577 -0.166", "O 1.435 -3.087 -0.101", "O 1.888 -0.573 -0.843", "O 0.338 -1.109 1.308", "B -0.509 -0.068 1.898", "O -1.146 -0.534 3.118", "O 0.296 1.124 2.170", "O -1.543 0.406 0.884", "O -2.443 -0.671 0.521", "O -0.850 1.923 -1.283", "O -0.768 -0.020 -3.162", "O 1.644 1.978 0.025", "H -0.579 -1.161 -1.953", "H 2.165 -3.237 0.517", "H 1.864 0.381 -0.573", "H -1.724 -1.288 2.933", "H -0.212 1.786 2.659", "H -1.909 -1.158 -0.155", "H -1.156 1.373 -0.519", "H 0.068 2.147 -1.026", "H -0.772 0.768 -2.553", "H 0.037 0.071 -3.694", "H 2.427 2.504 0.246", "H 1.192 1.762 0.888"], "saddle 2": ["O -1.833 -2.018 1.186", "Si -0.256 -1.525 1.301", "O 0.004 -0.765 2.750", "O 0.674 -2.872 1.519", "O 0.118 -0.617 0.042", "B -1.376 0.742 -0.538", "O -1.468 1.515 0.598", "O -2.431 -0.135 -0.783", "O -0.665 1.317 -1.629", "O -0.816 0.539 -2.840", "O 0.990 -1.352 -2.291", "O 0.753 3.000 1.154", "O 2.249 0.935 0.250", "H -2.311 -1.499 0.505", "H -0.306 0.151 2.800", "H 0.608 -3.564 0.845", "H -0.683 2.092 0.764", "H -2.371 -0.493 -1.684", "H -0.080 -0.137 -2.758", "H 1.918 -1.079 -2.354", "H 0.720 -1.162 -1.338", "H 0.868 3.754 0.557", "H 1.399 2.315 0.836", "H 1.463 0.311 0.188", "H 2.830 0.546 0.920"], "the products' complex": ["O 0.598 -1.675 2.544", "Si -0.507 -1.667 1.320", "O -1.360 -3.085 1.477", "O -1.603 -0.487 1.717", "O 0.138 -1.480 -0.125", "B -1.750 1.051 -1.356", "O -1.438 2.340 -1.081", "O -2.850 0.473 -0.777", "O -0.923 0.349 -2.229", "O -1.193 -1.074 -2.210", "O 2.385 0.405 2.327", "O 1.184 2.740 -1.452", "O 1.985 0.349 -0.385", "H 1.251 -0.933 2.535", "H -0.923 -3.889 1.159", "H -2.152 -0.144 0.988", "H -0.494 2.568 -1.310", "H -2.999 -0.420 -1.133", "H -0.647 -1.343 -1.357", "H 2.023 1.233 2.678", "H 2.318 0.490 1.343", "H 1.454 2.762 -2.382", "H 1.503 1.864 -1.111", "H 1.270 -0.371 -0.325", "H 2.729 -0.058 -0.854"]}, "run_times": ["search by a learned potential (OrbMol-v2) plus a model of solvation (25 atoms): 706 s on 32 vCPUs (AMD EPYC).", "convergence of saddles, with the descents to their ends, by B3LYP-D4 in C-PCM water, in PySCF, 7 runs (25 atoms): 340 to 693 s each on 8 vCPUs (AMD EPYC, Intel Xeon).", "relaxation of the lowest candidates by B3LYP-D4 in C-PCM water, in PySCF, 3 runs (25 atoms): 264 to 451 s each on 8 vCPUs (AMD EPYC, Intel Xeon).", "vibrations by B3LYP-D4 in C-PCM water, in PySCF, 6 runs (13 to 25 atoms): 165 to 880 s each on 16 vCPUs (AMD EPYC).", "def2-TZVPD single points in PySCF, in four functionals in SMD water, and in ωB97M-V also in C-PCM and a vacuum, 15 runs (4 to 25 atoms): 22 to 1,206 s each on 4 vCPUs (AMD EPYC, Intel Xeon).", "search by a learned potential (OrbMol-v2) plus a model of solvation, 2 runs (12 to 13 atoms): 172 to 329 s each on 16 vCPUs (AMD EPYC).", "relaxation of the lowest candidates by B3LYP-D4 in C-PCM water, in PySCF, 5 runs (4 to 13 atoms): 19 to 233 s each on 4 vCPUs (AMD EPYC).", "vibrations by B3LYP-D4 in C-PCM water, in PySCF, 4 runs (4 to 12 atoms): 13 to 170 s each on 4 vCPUs (AMD EPYC).", "search by a learned potential (OrbMol-v2) plus a model of solvation, 3 runs (4 to 9 atoms): 60 to 236 s each on 4 vCPUs (AMD EPYC)."]}